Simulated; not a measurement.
{"formula": "CsSb(SO4)F2", "space_group": "Pna2_1", "property": "orbital make-up of the electronic states", "method": {"name": "r²SCAN, with Löwdin's projections of the states", "program": "our DFT code", "known_error": "In our tests on 61 crystals, our DFT code and VASP agreed within 0.05 eV on a centre and 1 point on a share nine times in ten, but another choice of orbitals often changes a share by 10 to 60% of itself, and typically moves a centre by 0.1 eV, or by 0.3 for an early metal's d and 0.7 for a metal's p."}, "notes": ["Our DFT code projects the states on free atoms' orbitals, made orthogonal by Löwdin's method, and our own script averages over energy, so counts and shares are approximate.", "A shell's centre is the mean energy of the middle 80% of its filled states, over all its element's atoms, and its marks are the means around their 10% and 90% points. Its count includes its share of the bonds, so a formally empty shell has one too.", "What a shell has below the lowest energy that is counted, as in the 2s bands of N, O and F, is left out, so its count can be short.", "Energies are from the valence-band top, and states are counted down to −12 eV, or −17 for Cs 5p and Sb 5s. A shell may have gaps between its marks, so its centre is a mean and needn't be a level. Weight in a distant band can pull a mark far out, and the centre too.", "The shares of the highest filled and the lowest empty state are means over any states that are degenerate with them. Those within 0.3 eV can differ, since a flatter band nearby can outweigh that state.", "The rest of the states lies in shells that aren't named, such as most elements' outer s, or in no orbital, as between the atoms. Most metals' empty p shells aren't projected on, so their neighbours' counts and shares take in part of that weight.", "The empty d shell of Cs isn't projected on, so the other atoms' shares take in part of that weight.", "These states are calculated without spin–orbit coupling, which would split Cs 5p and Sb 5p.", "The remaining notes are on the crystal's structure and ground state.", "The gap in r²SCAN is typically 20 to 30% too narrow, by our tests.", "With spin–orbit coupling a gap in r²SCAN is usually too narrow, so it needn't be nearer the real one than the gap without."], "caution": "The crystal's structure or ground state is in some doubt; see the notes after the results.", "structure": {"cell": {"a": 9.995, "b": 11.586, "c": 5.378}, "sites": [["Cs", "4a", 0.0176, 0.1624, 0], ["Sb", "4a", 0.1713, 0.5793, -0.0088], ["S", "4a", 0.2034, 0.3638, 0.4383], ["O", "4a", 0.0836, 0.3339, 0.5808], ["O", "4a", 0.158, 0.418, 0.1951], ["O", "4a", 0.2053, 0.9392, 0.0721], ["O", "4a", 0.2245, 0.7561, 0.8554], ["F", "4a", 0.1352, 0.0635, 0.5224], ["F", "4a", 0.174, 0.6513, 0.3156]], "relaxed_in": "r²SCAN", "starting_structure": "a calculated one from the Materials Project"}, "values": {"filled_shells": {"Cs 5p": {"electrons_per_atom": 6.0, "centre_eV": -5.41, "lower_mark_eV": -6.0, "upper_mark_eV": -4.0}, "Sb 5s": {"electrons_per_atom": 1.6, "centre_eV": -5.17, "lower_mark_eV": -9.8, "upper_mark_eV": -0.4}, "Sb 5p": {"electrons_per_atom": 1.3, "centre_eV": -3.77, "lower_mark_eV": -7.8, "upper_mark_eV": -0.4}, "S 3p": {"electrons_per_atom": 1.2, "centre_eV": -5.86, "lower_mark_eV": -7.7, "upper_mark_eV": -3.2}, "O 2p": {"electrons_per_atom": 4.9, "centre_eV": -2.71, "lower_mark_eV": -7.0, "upper_mark_eV": -0.3}, "F 2p": {"electrons_per_atom": 5.6, "centre_eV": -3.38, "lower_mark_eV": -5.6, "upper_mark_eV": -2.2}}, "shares_within_0.3_eV_of_the_valence_band_top_percent": {"O 2p": 82, "Sb 5s": 8, "Sb 5p": 5, "F 2p": 2, "the rest": 2}, "shares_within_0.3_eV_of_the_conduction_band_bottom_percent": {"Sb 5p": 66, "F 2p": 7, "O 2p": 4, "S 3p": 3, "Sb 5s": 1, "the rest": 18}, "shares_of_the_highest_filled_state_percent": {"O 2p": 67, "Sb 5s": 17, "Sb 5p": 10, "F 2p": 3, "the rest": 3}, "shares_of_the_lowest_empty_state_percent": {"Sb 5p": 67, "F 2p": 7, "O 2p": 4, "S 3p": 3, "Sb 5s": 1, "the rest": 18}}, "ground_state": {"method": "r²SCAN", "program": "our DFT code", "energy_above_hull_meV_per_atom": 0, "magnetic_order": "none"}, "notes_on_the_results": {"notes": ["The highest energy at which Cs 5p holds most of the states is −4.92 eV, and the next band begins 0.40 eV above that.", "The remaining notes are on the crystal's structure and ground state.", "The ground state's band edges weren't searched for again with spin–orbit coupling, so its gap with that may be too wide."]}, "run_times": {"this_property": ["Our DFT code, r²SCAN single point with density of states (36 atoms, 45 k-points, 330-point k-mesh for the density of states): 2.4 min on 16 vCPUs (Intel Xeon)."]}}